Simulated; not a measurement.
{"subject": "Diffusion of one Cu adatom on two layers of pseudomorphic Rh on Ir(111)", "series": ["Adatoms on two layers of pseudomorphic Rh on Ir(111), in which the adatom changes", "Cu adatoms on Ir(111), with a pseudomorphic cap beneath them, in which the cap changes"], "substrate": "The cell has Ir₄₈Rh₃₂ and one adatom, in 10.83 × 10.83 Å at 60°, and is 24.4 Å high. It was cut from the fcc crystal (a = 3.830 Å in PBEsol), with close-packed rows along x, and its lowest 32 atoms are held. The added element's arrangement is a chosen model, begun on the sites that continue the metal's own stacking, and wasn't compared with others, such as mixed, clustered or misfitted ones. The clean slab was relaxed in each semilocal method, also from one random shake, which found nothing lower by over 0.02 eV. No other reconstruction was tried, whatever the real face does.", "method": {"PBEsol": "Plane-wave PAW in the DFT code, with a cutoff of 420 eV (the middle of a smooth one), 3 × 3 k-points centred on Γ, Gaussian smearing of 0.15 eV extrapolated to zero, and a dipole correction. Sites and saddles were run without spin, unless a test of each found a lower magnetic state. Each site and saddle is converged to 0.03 eV/Å on DFT's own forces, and each saddle's DFT curvature along its path is negative or nearly zero, unless a doubt says otherwise. Forces had an SCF tolerance of 1e-6 eV an atom, which is looser than the default. Each energy had the default, and the program's search for lower electronic states. In a magnetic slab that search keeps the order of the slab's moments.", "r²SCAN+rVV10": "Converged in the same way at its own lattice constant (+0.1%), with a cutoff of 570 eV. Its points began at PBEsol's, and it had no search of its own for other sites or paths.", "RPBE": "Converged in the same way at its own lattice constant (+1.5%), with a cutoff of 420 eV. Its points began at PBEsol's, and it had no search of its own for other sites or paths.", "search": "The learned potential PET-MAD-S v1.6.0, corrected to this case's 9 PBEsol points, proposed the structures. From 6 unlike places it found 2 sites and traced 1 path between sites, and 4 exchanges with one surface atom, of which DFT followed the lowest if it came within about 0.6 eV of the hops. Every energy here is DFT's, but which sites a saddle joins, and the stability of each point in other directions, rest on that corrected potential. An exchange that DFT didn't follow can still end far below the adatom's lowest site.", "left_out": "The energies have no zero-point or thermal part, and no spin–orbit coupling. The cell is neutral, and the surface has no defects but those named."}, "known_errors": ["No measurement on a strained, capped, alloyed or partly covered metal was compared. Against 87 measured barriers on flat faces, mostly of metals, r²SCAN+rVV10's median error is 26% (0.08 eV), more often too high than too low, which misses our mark of 20%. Between cases that share an adatom or a substrate and differ by over 0.1 eV, it has the right order in 169 of 186 pairs, with a mean error of 47% of the mean difference. The measurements have errors too, and those of different laboratories sometimes differ severalfold. On the 67 that all three have, the median errors are 25% in r²SCAN+rVV10, 26% in PBEsol and 19% in RPBE.", "Against 26 measured adsorption energies of metal atoms, nearly all on metals, r²SCAN+rVV10's median error is 26% (0.53 eV; always guessing the measured median gives 15%), and it binds too strongly in 21. That misses our mark of 10%.", "A harder search from other starts, begun on another potential, was made for 24 random cases of this sort. It changed none of 31 barriers by over 0.03 eV, and 2 more had a value in only one of the searches. Rearranged structures are only met by chance, and it met one over 0.1 eV below the usual search's lowest in 1 of those cases. In one its lowest site was 1.6 eV (20%) higher.", "In 15 random cases on flat metals, two more layers with a finer k-mesh and more vacuum changed barriers by a mean of 0.01 eV (2% of their mean size) and at most 0.03 eV, and adsorption energies by a mean of 0.04 eV (1% or less of their mean size) and at most 0.14 eV. In 1 case the larger cell gave no barrier. In one more the two cells' lowest sites were unlike structures, 2.8 eV apart.", "In 11 random cases on flat metals, a wider cell changed barriers by a mean of 0.01 eV (3% of their mean size) and at most 0.07 eV, and adsorption energies by a mean of 0.04 eV (1% of their mean size) and at most 0.11 eV. In one more the two cells' lowest sites were unlike structures, 1.1 eV apart."], "meanings": "An adsorption energy is from the clean slab and the free atom, and is negative where the atom binds. A barrier for hopping is the highest saddle on the lowest route that was found from the adatom's lowest site to a copy of it, less that site's energy. A structure counts as rearranged, and not as a site, if an atom of the slab has left its place, or if the adatom lies over 2 Å below where it would touch the slab from above (by covalent radii).", "doubts": ["Some of these results are doubtful; see the notes after them."], "energies_eV": {"barrier for hopping, in the easiest direction": {"PBEsol": 0.12, "r²SCAN+rVV10": 0.125, "RPBE": 0.101}, "adsorption energy": {"PBEsol": -3.478, "r²SCAN+rVV10": -3.504, "RPBE": -2.626}}, "agreement_between_methods": ["The barrier for hopping spans 0.024 eV among these 3 methods, or 21% of their mean size.", "The adsorption energy spans 0.878 eV among these 3 methods, or 27% of their mean size.", "They agree on the sign of each energy that more than one of them gives."], "rates_per_second": {"about": "At 25, 100, 250 and 400 °C, for crossing one copy of that saddle from the site that its barrier counts from, by transition-state theory with no tunnelling or recrossing. Every method takes PBEsol's prefactors, which treat the adatom alone, on a held slab, as a quantum harmonic oscillator. The prefactors haven't been checked against measurements, and an error of 0.1 eV in a barrier changes a rate 49-fold at 25 °C and 5.6-fold at 400 °C.", "hopping, in the easiest direction": {"prefactor": "2.0e12, 2.0e12, 2.0e12, 2.0e12 (from vibrations of 2.8, 2.8 and 5.8 THz at the site, and 3.8 and 6.0 THz across the saddle)", "note": "The barrier is under 3 kT from 250 °C in PBEsol, r²SCAN+rVV10 and RPBE. The motion is then no longer by separate hops, and the rate is only a scale.", "PBEsol": "1.9e10, 4.8e10, 1.4e11, 2.5e11", "r²SCAN+rVV10": "1.5e10, 4.1e10, 1.3e11, 2.3e11", "RPBE": "3.9e10, 8.7e10, 2.1e11, 3.5e11", "fastest_over_slowest": "2.5, 2.1, 1.7, 1.5"}}, "routes_in_PBEsol": {"barrier for hopping, in the easiest direction": "Routes of this height span the whole plane. On the corrected potential one of them has 2 moves, of 1.6 and 1.6 Å, and advances by (2.7, 0.0) Å."}, "sites_and_saddles_in_PBEsol": {"lowest site": {"place": "an fcc hollow (above no atom of the second layer)", "nearest_neighbours_A": "3 Rh at 2.47", "height_over_the_clean_slab's_outermost_atom_A": 1.88, "most_displaced_atom_of_the_slab": "Rh, by 0.05 Å", "adatom's_Bader_charge_e": 0.17, "adatom's_Hirshfeld_moment_muB": 0.0, "change_in_the_work_function_eV": -0.36, "atoms_around_the_adatom_A": "Cu 0.00 0.00 0.00; Rh -1.40 -0.80 -1.87; Rh 1.40 -0.80 -1.87; Rh 0.00 1.61 -1.87; Rh 2.71 1.56 -1.87; Rh 0.00 -3.13 -1.87; Rh -2.71 1.56 -1.87"}, "saddle of the hop": {"energy_over_the_lowest_site_eV": 0.12, "place": "a bridge", "nearest_neighbours_A": "2 Rh at 2.39", "height_over_the_clean_slab's_outermost_atom_A": 1.89, "most_displaced_atom_of_the_slab": "Rh, by 0.09 Å", "adatom's_Bader_charge_e": 0.17, "adatom's_Hirshfeld_moment_muB": 0.0, "change_in_the_work_function_eV": -0.36, "adatom's_rough_share_of_the_motion_along_the_path": 0.99, "atoms_around_the_adatom_A": "Cu 0.00 0.00 0.00; Rh 0.71 -1.25 -1.91; Rh -0.73 1.24 -1.91; Rh 2.00 1.16 -1.85; Rh -2.02 -1.16 -1.86; Rh 3.39 -1.18 -1.89; Rh 0.67 3.53 -1.89; Rh -3.40 1.17 -1.89; Rh -0.69 -3.53 -1.89; Rh 0.67 0.39 -4.02"}, "other site 1": {"energy_over_the_lowest_site_eV": 0.01, "place": "an hcp hollow (above an atom of the second layer)", "nearest_neighbours_A": "3 Rh at 2.46", "height_over_the_clean_slab's_outermost_atom_A": 1.86, "most_displaced_atom_of_the_slab": "Rh, by 0.06 Å", "adatom's_Bader_charge_e": 0.17, "adatom's_Hirshfeld_moment_muB": 0.0, "change_in_the_work_function_eV": -0.34, "atoms_around_the_adatom_A": "Cu 0.00 0.00 0.00; Rh -1.40 0.81 -1.86; Rh 0.00 -1.62 -1.86; Rh 1.40 0.81 -1.86; Rh -2.71 -1.56 -1.86; Rh 0.00 3.13 -1.86; Rh 2.71 -1.56 -1.86; Rh 0.00 0.00 -3.98"}}, "clean_surface": {"work_function_eV": {"PBEsol": 5.28, "r²SCAN+rVV10": 5.21, "RPBE": 4.96}, "top_layer's_d_band_centre_from_the_Fermi_level_eV": {"PBEsol": {"Rh": -1.76}}, "largest_Hirshfeld_moment_of_an_atom_muB": {"PBEsol": 0.0, "r²SCAN+rVV10": 0.42, "RPBE": 0.0}}, "free_atom": {"moment_muB": {"PBEsol": 1.0, "r²SCAN+rVV10": 1.0, "RPBE": 1.0}}, "notes_on_the_results": {"doubts": ["For the lowest site, saddle of the hop, other site 1 and clean slab, the program warned in r²SCAN+rVV10 that it couldn't confirm the electronic state as the lowest.", "The clean slab is magnetic in r²SCAN+rVV10 (up to 0.42 μB on an atom), but not in PBEsol and RPBE. That magnetism may be an error of the functional, which its values then carry."]}, "run_times": ["r²SCAN+rVV10 relaxation of a bulk metal in the DFT code (1 atoms): 12 s on 8 vCPUs (AMD EPYC).", "r²SCAN+rVV10 relaxation of a clean slab (80 atoms): 1,689 s on 16 vCPUs (AMD EPYC).", "PBEsol relaxation of a bulk metal in the DFT code (1 atoms): 8 s on 8 vCPUs (AMD EPYC).", "PBEsol relaxation of a clean slab, 2 runs (80 atoms): 50 to 298 s each on 16 vCPUs (AMD EPYC).", "search for sites and paths on the learned potential PET-MAD-S v1.6.0 (81 atoms): 162 s on 8 vCPUs (Intel Xeon).", "PBEsol single points that steer the search in the DFT code, 2 runs (81 atoms): 167 to 260 s each on 16 vCPUs (AMD EPYC, Intel Xeon).", "search for sites and paths on the learned potential PET-MAD-S v1.6.0, corrected to the DFT points so far, 2 runs (81 atoms): 173 to 264 s each on 8 vCPUs (AMD EPYC).", "PBEsol points that settle a minimum, and its search for lower states, in the DFT code, 2 runs (81 atoms): 546 to 1,052 s each on 16 vCPUs (Intel Xeon).", "PBEsol points that settle a saddle, and its search for lower states, in the DFT code (81 atoms): 758 s on 16 vCPUs (AMD EPYC 9755).", "PBEsol single point of a clean slab, with the search for lower states, in the DFT code (80 atoms): 323 s on 16 vCPUs (AMD EPYC).", "PBEsol states of a free atom in the DFT code (1 atoms): 11 s on 8 vCPUs (AMD EPYC).", "PBEsol single points for the adatom's vibrations in the DFT code, 2 runs (81 atoms): 390 to 514 s each on 16 vCPUs (AMD EPYC 9755, Intel Xeon).", "r²SCAN+rVV10 single point of a clean slab, with the search for lower states, in the DFT code (80 atoms): 945 s on 16 vCPUs (AMD EPYC).", "r²SCAN+rVV10 states of a free atom in the DFT code (1 atoms): 40 s on 8 vCPUs (AMD EPYC).", "r²SCAN+rVV10 points that settle a minimum, and its search for lower states, in the DFT code, 2 runs (81 atoms): 1,360 to 1,755 s each on 16 vCPUs (AMD EPYC, Intel Xeon).", "r²SCAN+rVV10 points that settle a saddle, and its search for lower states, in the DFT code (81 atoms): 1,334 s on 16 vCPUs (AMD EPYC).", "RPBE relaxation of a bulk metal in the DFT code (1 atoms): 9 s on 8 vCPUs (AMD EPYC).", "RPBE relaxation of a clean slab, 2 runs (80 atoms): 60 to 336 s each on 16 vCPUs (AMD EPYC).", "RPBE single point of a clean slab, with the search for lower states, in the DFT code (80 atoms): 445 s on 16 vCPUs (AMD EPYC).", "RPBE states of a free atom in the DFT code (1 atoms): 11 s on 8 vCPUs (AMD EPYC).", "RPBE points that settle a minimum, and its search for lower states, in the DFT code, 2 runs (81 atoms): 647 to 1,149 s each on 16 vCPUs (Intel Xeon).", "RPBE points that settle a saddle, and its search for lower states, in the DFT code (81 atoms): 472 s on 16 vCPUs (AMD EPYC)."]}